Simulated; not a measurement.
{"conductor": "NiAl (CsCl type)", "boundary": "Σ77 (8-23)[11-2] symmetric tilt boundary", "disorientation_deg": 48.5, "series": ["The resistance of grain boundaries in NiAl (CsCl type): symmetric tilt about [11-2]", "The resistance of the Σ77 (8-23)[11-2] symmetric tilt boundary in cubic conductors"], "method": "Landauer transmission at zero bias between two semi-infinite perfect crystals, from plane-wave PAW DFT in our DFT code, in r²SCAN, PBEsol and LAK (the meta-GGA of Lebeda, Aschebrock and Kümmel), all on one structure. The junction's potential comes from a slab of 296 atoms, with about 15 Å or more of each crystal, k-points that span 57 Å or more, Fermi–Dirac occupations at 300 K and no search for lower electronic states. Each crystal's potential comes from a bulk run of its own. The plane waves fade out smoothly around 480 eV in r²SCAN, 360 eV in PBEsol and 570 eV in LAK. The conductance per area, G, is averaged over the electrons' energies at 300 K, with the atoms at rest, and is summed over 408 inequivalent k-points in r²SCAN, which the program refined. With G₁ and G₂ the perfect crystals' ballistic conductances, the specific resistance is 1/G − (1/G₁ + 1/G₂)/2, a formula that takes the arriving electrons' directions to be randomised. 1 fΩ m² is 10⁻¹⁵ Ω m². In r²SCAN, PBEsol and LAK we left out the program's second self-consistent run, at 300 K and on refined k-points.", "structure_found_by": "The clean boundary is flat, ordered and at 0 K. 4,894 trials on interatomic potentials, ranked by the learned potential PET-MAD, proposed its forms, at the crystal's own composition. r²SCAN relaxed the best in a periodic bicrystal, whose boundaries are about 13 Å apart, and this is the lowest that ended soundly, or the simplest that ties with it. It was then set between two perfect crystals at r²SCAN's lattice, which were held at the offset of that bicrystal's grains, and r²SCAN relaxed the 19 Å between them again, in a slab with about 7 Å or more of each.", "tests": "On 15 ordered grain boundaries in 11 conductors, 25 Å of each crystal in the slab changed the resistance by at most 0.5%. Relaxing a region about 10 Å thicker around each of those boundaries changed its resistance by at most 2%. As a second code, SIESTA with TBtrans repeated 200 of our smaller ordered boundaries in PBEsol, on the same structures and by the same formula. Of those, 95 had a guest, and 183 were drawn at random. It gave no result on 2 more. Our DFT code's whole resistance differed from SIESTA's by a median 1.3%, and by at most 20%.", "lab_check": "We found no usable measurement of the resistance of a boundary or fault in such a compound. On elemental metals' clean boundaries this method missed its lab check, as in earlier studies, since real polycrystals resisted up to several times as much.", "results": {"r²SCAN": {"specific_resistance_fOhm_m2": 0.549, "conductance_per_fOhm_m2": 0.6518, "perfect_crystal's_ballistic_conductance_per_fOhm_m2": 1.01, "percent_of_channels_reflected": 35.8, "program's_estimate_of_the_k_sum's_error_in_the_conductance_percent": 0.6}, "PBEsol": {"specific_resistance_fOhm_m2": 0.528, "conductance_per_fOhm_m2": 0.6627, "perfect_crystal's_ballistic_conductance_per_fOhm_m2": 1.02, "percent_of_channels_reflected": 35.0, "program's_estimate_of_the_k_sum's_error_in_the_conductance_percent": 0.7}, "LAK": {"specific_resistance_fOhm_m2": 0.583, "conductance_per_fOhm_m2": 0.6364, "perfect_crystal's_ballistic_conductance_per_fOhm_m2": 1.01, "percent_of_channels_reflected": 37.1, "program's_estimate_of_the_k_sum's_error_in_the_conductance_percent": 0.6}}, "range_across_methods_as_percent_of_their_mean": 10.1, "resistivity_that_one_such_boundary_across_a_line_every_10_nm_would_add_uOhm_cm": {"r²SCAN": 5.49, "PBEsol": 5.28, "LAK": 5.83}, "copper_calculated_likewise": {"boundary": "Σ5 (210)[001] symmetric tilt boundary", "specific_resistance_fOhm_m2": {"r²SCAN": 0.142, "PBEsol": 0.14, "LAK": 0.146}, "this_boundary's_over_that": {"r²SCAN": 3.9, "PBEsol": 3.8, "LAK": 4.0}}, "the_boundary": {"about": "In r²SCAN, for the clean boundary in the periodic bicrystal. A bond joins unlike atoms within 3.1 Å. An atom is disturbed if its neighbours lie, as a root mean square, over a tenth of the shortest bond from their places in either grain.", "lattice_constants_A": [2.864, 2.864, 2.864], "energy_J_m2": 1.3, "excess_volume_A3_per_A2": 0.36, "repeat's_area_A2": 72.0, "the_boundary's_plane_is": "no mirror or glide plane", "disturbed_atoms_per_nm2": 47.2, "net_bonds_missing_per_nm2": 19.5, "shortest_distances_A": {"bicrystal": {"Al–Al": 2.68, "Al–Ni": 2.27, "Ni–Ni": 2.34}, "bulk": {"Al–Al": 2.86, "Al–Ni": 2.48, "Ni–Ni": 2.86}}}, "its_electrons": {"method": "r²SCAN", "percent_reflected_at_0.15_eV_below_the_Fermi_level_at_it_and_0.15_eV_above": [37, 36, 35], "least_and_most_Bader_charge_e": {"between_the_crystals": {"Ni": [-2.21, -1.27], "Al": [1.54, 1.97]}, "in_the_lower_crystal": {"Ni": -1.94, "Al": 1.94}}}, "structure": {"repeat_in_the_plane_A": [[7.0148, 0.0, 0.0], [-1.1691, 10.259, 0.0]], "lower_crystal": {"fills_the_heights_below_A": 3.483, "vectors_A": [[7.0148, 0.0, 0.0], [-1.1691, 10.259, 0.0], [-1.1691, 3.8638, 0.3264]], "atoms_A": [["Ni", 5.249, -0.437, 4.87], ["Al", 5.249, 1.561, 6.339]]}, "atoms_between_A": [["Ni", 0.566, 4.628, 3.557], ["Al", 4.079, 1.429, 3.731], ["Ni", -0.604, 8.486, 3.877], ["Al", 2.906, 5.296, 4.057], ["Ni", 6.423, 2.098, 4.219], ["Al", 1.741, 9.152, 4.382], ["Ni", 5.244, 5.952, 4.545], ["Al", 1.746, 2.766, 4.701], ["Ni", 4.074, 9.819, 4.863], ["Al", 0.571, 6.625, 5.032], ["Ni", 4.08, 3.437, 5.188], ["Al", 0.582, 0.224, 5.344], ["Ni", 2.908, 7.287, 5.544], ["Al", 6.415, 4.092, 5.695], ["Ni", 2.919, 0.896, 5.863], ["Al", 5.243, 7.948, 6.008], ["Ni", 1.735, 4.768, 6.178], ["Al", 5.249, 1.575, 6.329], ["Ni", 0.573, 8.614, 6.501], ["Al", 4.075, 5.42, 6.677], ["Ni", 0.593, 2.221, 6.813], ["Al", 2.9, 9.281, 7.0], ["Ni", -0.593, 6.092, 7.153], ["Al", 2.92, 2.917, 7.306], ["Ni", 5.252, 9.955, 7.42], ["Al", 1.74, 6.761, 7.671], ["Ni", 5.248, 3.574, 7.848], ["Al", 1.746, 0.326, 7.976], ["Ni", 4.073, 7.402, 8.148], ["Al", 0.56, 4.238, 8.292], ["Ni", 4.065, 1.05, 8.438], ["Al", -0.588, 8.114, 8.603], ["Ni", 2.895, 4.908, 8.831], ["Al", 6.448, 1.689, 8.884], ["Ni", 1.731, 8.735, 9.193], ["Al", 5.207, 5.553, 9.3], ["Ni", 1.739, 2.326, 9.356], ["Al", 4.103, 9.424, 9.508], ["Ni", 0.529, 6.271, 9.771], ["Al", 4.049, 3.008, 9.992], ["Ni", -0.568, 10.085, 10.18], ["Al", 2.94, 6.845, 10.404], ["Ni", 6.395, 3.656, 10.418], ["Al", 2.922, 0.538, 10.607], ["Ni", 5.289, 7.657, 10.642], ["Al", 1.707, 4.324, 10.839], ["Ni", 5.359, 1.11, 10.865], ["Al", 0.574, 8.228, 11.424], ["Ni", 2.962, 8.941, 11.55], ["Al", 0.635, 1.824, 11.578], ["Ni", 3.902, 4.847, 11.631], ["Al", 6.225, 5.725, 11.769], ["Al", 5.24, 9.575, 12.382], ["Al", 5.334, 2.963, 12.554], ["Ni", 1.775, 0.006, 12.783], ["Ni", 4.054, 0.862, 12.789], ["Ni", 4.209, 7.103, 12.798], ["Ni", 0.541, 3.942, 12.805], ["Al", 1.857, 6.212, 13.076], ["Al", 2.709, 2.746, 13.383], ["Al", 2.895, 8.952, 13.908], ["Ni", -0.489, 5.853, 14.019], ["Ni", 0.519, 1.823, 14.073], ["Al", 4.168, 5.083, 14.14], ["Ni", 0.606, 8.197, 14.245], ["Al", 5.295, 1.184, 14.666], ["Ni", 1.778, 4.497, 14.852], ["Al", 5.266, 7.683, 14.856], ["Ni", 2.916, 0.605, 15.008], ["Al", 6.454, 3.737, 15.149], ["Ni", 2.95, 6.946, 15.275], ["Al", -0.558, 10.097, 15.359], ["Ni", 4.043, 3.12, 15.631], ["Al", 0.657, 6.36, 15.946], ["Ni", 4.084, 9.453, 16.081], ["Al", 1.749, 2.433, 16.153], ["Ni", 5.302, 5.627, 16.331], ["Al", 1.748, 8.827, 16.449], ["Ni", 6.466, 1.749, 16.649], ["Al", 2.961, 4.987, 16.847], ["Ni", -0.594, 8.206, 16.978], ["Al", 4.084, 1.108, 17.141], ["Ni", 0.601, 4.299, 17.329], ["Al", 4.104, 7.474, 17.475], ["Ni", 1.761, 0.425, 17.569], ["Al", 5.275, 3.619, 17.768], ["Ni", 1.783, 6.862, 18.0], ["Al", 5.276, 10.038, 18.132], ["Ni", 2.937, 2.971, 18.289], ["Al", -0.563, 6.181, 18.459], ["Ni", 2.935, 9.355, 18.601], ["Al", 0.604, 2.291, 18.773], ["Ni", 4.131, 5.492, 18.931], ["Al", 0.596, 8.71, 19.099], ["Ni", 5.274, 1.639, 19.243], ["Al", 1.776, 4.839, 19.437], ["Ni", 5.28, 8.036, 19.599], ["Al", 2.933, 0.966, 19.738], ["Ni", 6.452, 4.167, 19.892], ["Al", 2.947, 7.364, 20.092], ["Ni", 0.599, 0.303, 20.248], ["Al", 4.111, 3.497, 20.406], ["Ni", 0.6, 6.704, 20.584], ["Al", 4.102, 9.904, 20.731], ["Ni", 1.767, 2.829, 20.894], ["Al", 5.277, 6.03, 21.061], ["Ni", 1.767, 9.236, 21.218], ["Al", 6.438, 2.169, 21.379], ["Ni", 2.935, 5.364, 21.558], ["Al", -0.572, 8.567, 21.714], ["Ni", 4.096, 1.503, 21.883], ["Al", 0.596, 4.696, 22.033]], "upper_crystal": {"fills_the_heights_above_A": 22.121, "vectors_A": [[-7.0148, 0.0, 0.0], [1.1691, -10.259, 0.0], [1.1691, -3.8638, 0.3264]], "atoms_A": [["Ni", 0.597, 10.696, 17.633], ["Al", 0.597, 8.698, 19.102]]}}, "run_times": ["r²SCAN relaxation between two leads, in our DFT code (198 atoms): 1,031 s on 32 vCPUs (Intel Xeon).", "r²SCAN transmission in our DFT code (296 atoms): 347 s on one H100.", "PBEsol transmission in our DFT code (296 atoms): 342 s on one H100.", "LAK transmission in our DFT code (296 atoms): 399 s on one H100."]}